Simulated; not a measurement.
{"material": "amorphous Ta₂O₅", "defect": "interstitial Au", "method": "These results are calculated by density functional theory, in the hybrid HSE06 unless a key names another functional. The film is modelled by 6 periodic cells, with no surface, which were chosen from 8 for a low energy and a wide gap. First the learned potential PET-MAD-S 1.6 quenched them from the melt at about 70 K/ps, with springs to keep hot anions from pairing. r²SCAN then aged each by keeping whichever of over 100 local disturbances lowered it, and r²SCAN+rVV10 relaxed it to zero stress. Plain r²SCAN then relaxed its atoms once more. Each site is a random hollow of a cell. The film only relaxes about the defect, and isn't melted or annealed with it, so an impurity that was there during growth may be bonded otherwise. The search can move the defect by a bond or more, and to another place at each charge. Our plane-wave PAW DFT code relaxed each charge at fixed volume and spin, first in r²SCAN (500 eV) from distorted starts and from the neighbouring charges' structures, and then in HSE06 (450 eV) from the best of those, at Γ. Spin–orbit coupling and zero-point motion are left out. Charged cells have Kumagai and Oba's correction, and vertical levels that of Gake et al., both in our own code, with the film's dielectric constants from perturbation theory in r²SCAN, at Γ in one to three of its cells.", "known_error": "In our tests, mostly on vacancies, H and main-group guests in oxides and nitrides, a site's thermodynamic level in HSE06 moved by 0.05 eV in VASP at the same structures (root mean square), by 0.2 in a cell four times as large, and by 0.2 with 60% more starts, which moved a mean of six sites by 0.1. Most hardly moved, and a few by 1 eV or more. Those starts moved HSE06's vertical levels by 0.4 eV, and formation energies in both HSE06 and r²SCAN by 0.2, apart from two sites in Si₃N₄. Where we compared them, HSE06's gaps of such cells lay from about 1.5 eV under measured ones (SiO₂ and AlN) to about 1 over (Nb₂O₅), so whether a level near an edge is in a real film's gap isn't settled.", "check_against_measurements": "In HSE06, eleven vertical levels in amorphous oxides were 0.9 eV from measured absorption, photoemission and detrapping energies (root mean square), which misses our bar of 0.6, though an absorption also has the attraction that these leave out. The error in a change was 1.2 eV, against 2.1 for predicting none. HSE06's thermodynamic levels in two silicate glasses failed against redox potentials in melts: under 80% of pairs were in order, and changes were worse than predicting none. A melt compensates each charge and these cells don't, and the errors follow the defect's charge, by about 1 eV for each unit.", "definitions": "A level is the Fermi level at which two relaxed charges are equal in energy, whatever barrier lies between them. A vertical level keeps the atoms of its first charge, and has no attraction between electron and hole. Each method's edges are its own highest filled and lowest empty levels of the same cell with nothing added. They can be tail states, and they and the film's own traps can lie on the miscoordinated atoms that a fast quench leaves. U is the level at which a charge gains an electron less that at which it loses one. It is given only at sites where every carrier is on or beside the defect, and the spin on the Au changes in both steps with no bond between anions made or broken, so its mean needn't be the difference of the mean levels. A carrier counts as spread if under about half of it lies in a sphere of 15 atoms' volume. So small a cell can't hold a shallow, hydrogen-like state. A state with no unpaired electron is spin-restricted. Each method has its own state of each charge, which is the lowest that it found, except that one with a spread carrier has to be 0.7 eV lower to count, and one with a carrier trapped elsewhere 0.5 eV. Charges that weren't tried can be lower, as the film itself can trap further carriers. A bond is any contact within 0.45 Å of the covalent radii's sum that no third atom bridges at over 80°. Formation energies have the Fermi level at the method's own valence edge, and exchange atoms with fcc Au. They leave out what the glass itself gained, where undoing the defect shows a gain. If the Au held all the change, its formal valence would be the charge. An atom's spin or share is that in its Voronoi cell.", "charges_tried": ["+3", "+2", "+1", "0", "−1"], "site": "5 of 6", "place_angstrom": [11.09, 2.66, 11.01], "the_host_cells_atoms_by_number_of_bonds_in_r2scan": {"O": {"2": 46, "3": 28, "4": 1}, "Ta": {"5": 4, "6": 22, "7": 4}}, "structure_before_relaxing_made_from_the_r2scan_host": {"lattice_angstrom": [[11.188, -0.169, 0.145], [-0.169, 11.082, -0.002], [0.145, -0.003, 11.201]], "positions_angstrom": {"O1": [6.1, 0.51, 3.44], "O2": [3.11, 2.19, 7.35], "O3": [4.38, 4.87, 0.02], "O4": [6.13, 5.09, 5.58], "O5": [0.82, 10.47, 2.0], "O6": [4.6, 9.61, 4.82], "O7": [9.09, 10.78, 1.97], "O8": [0.57, 0.98, 8.39], "O9": [0.73, 4.13, 7.54], "O10": [9.71, 7.68, 3.4], "O11": [3.5, 2.63, 1.59], "O12": [9.59, 8.35, 9.29], "O13": [4.01, 9.97, 1.25], "O14": [8.76, 10.92, 9.41], "O15": [4.6, 9.09, 10.07], "O16": [3.33, 5.51, 2.93], "O17": [3.1, 0.1, 9.02], "O18": [5.71, 1.5, 1.23], "O19": [4.59, 2.23, 10.13], "O20": [6.05, 4.83, 8.09], "O21": [6.39, 0.8, 9.21], "O22": [9.71, 0.14, 6.88], "O23": [9.81, 6.3, 5.38], "O24": [10.11, 3.0, 6.06], "O25": [3.86, 6.84, 5.2], "O26": [0.37, 4.98, 4.87], "O27": [10.15, 3.55, 3.37], "O28": [6.95, 10.17, 12.5], "O29": [2.79, 3.98, 9.33], "O30": [-0.03, 6.55, 7.56], "O31": [8.14, 2.35, 8.05], "O32": [9.14, 8.61, 0.85], "O33": [0.93, 9.66, 8.52], "O34": [7.57, 3.11, 5.21], "O35": [7.09, 9.66, 7.77], "O36": [0.01, 6.6, 10.35], "O37": [0.49, 1.55, 3.14], "O38": [0.89, 6.17, 2.88], "O39": [8.79, 1.08, 3.94], "O40": [1.52, 7.44, 5.15], "O41": [5.89, 5.18, 2.36], "O42": [2.36, 9.25, 3.44], "O43": [8.45, 7.59, 7.0], "O44": [1.82, 1.86, 10.88], "O45": [2.09, 7.64, 9.39], "O46": [1.74, 10.23, 5.74], "O47": [2.69, 7.3, 1.06], "O48": [7.92, 6.28, 9.79], "O49": [4.79, 10.83, 7.16], "O50": [7.19, 0.45, 6.14], "O51": [6.9, 3.79, 10.48], "O52": [0.43, 8.21, 1.3], "O53": [1.65, 4.66, 0.56], "O54": [2.71, 4.32, 5.5], "O55": [5.72, 6.98, 11.16], "O56": [10.16, 5.57, 1.59], "O57": [7.99, 1.14, 0.3], "O58": [3.09, 0.8, 3.71], "O59": [7.5, 2.82, 2.52], "O60": [0.53, 1.07, 5.44], "O61": [8.24, 5.35, 3.58], "O62": [7.25, 9.03, 10.39], "O63": [5.06, 3.07, 3.88], "O64": [3.33, 8.65, 7.23], "O65": [7.87, 9.23, 5.02], "O66": [10.68, -0.37, -0.19], "O67": [5.18, 7.85, 2.11], "O68": [5.91, 7.12, 8.54], "O69": [3.61, 5.64, 7.52], "O70": [5.64, 2.48, 7.24], "O71": [10.62, 9.77, 4.23], "O72": [2.04, 9.85, 10.88], "O73": [10.64, 8.9, 6.71], "O74": [8.71, 4.79, 7.34], "O75": [5.92, 7.94, 6.22], "Ta76": [8.67, 10.23, 11.2], "Ta77": [4.54, 1.67, 2.87], "Ta78": [6.48, 2.0, 10.72], "Ta79": [6.83, 4.14, 3.71], "Ta80": [2.9, 3.38, -0.1], "Ta81": [3.0, 8.69, 5.35], "Ta82": [2.57, 3.99, 7.44], "Ta83": [1.21, 0.3, 10.06], "Ta84": [7.77, 7.99, 8.67], "Ta85": [10.18, 5.46, 3.55], "Ta86": [0.65, 6.26, 0.85], "Ta87": [8.11, 0.46, 7.83], "Ta88": [3.06, 9.19, 9.05], "Ta89": [5.53, 8.94, 0.55], "Ta90": [11.35, 10.69, 7.07], "Ta91": [5.21, 6.3, 6.72], "Ta92": [6.24, 5.57, 9.9], "Ta93": [4.51, 6.12, 1.58], "Ta94": [7.18, 3.6, 6.96], "Ta95": [10.26, 9.18, 2.29], "Ta96": [4.57, 1.22, 8.19], "Ta97": [10.3, 2.02, 4.45], "Ta98": [7.61, 0.88, 2.38], "Ta99": [10.47, 4.8, 6.7], "Ta100": [0.14, 7.77, 8.89], "Ta101": [9.44, 8.26, 5.37], "Ta102": [1.36, 0.01, 3.9], "Ta103": [2.2, 5.79, 4.43], "Ta104": [6.16, 9.85, 5.91], "Ta105": [2.3, 9.15, 1.49], "Au106": [11.09, 2.66, 11.01]}}, "gap_in_hse06_ev": 4.89, "gap_in_r2scan_ev": 3.77, "levels": [{"charges": "+3/+2", "above_valence_edge_in_hse06_ev": 2.02, "below_conduction_edge_in_hse06_ev": 2.86, "above_valence_edge_in_r2scan_ev": 1.28}, {"charges": "+2/+1", "above_valence_edge_in_hse06_ev": 1.82, "below_conduction_edge_in_hse06_ev": 3.07, "above_valence_edge_in_r2scan_ev": 1.11}, {"charges": "+1/0", "above_valence_edge_in_hse06_ev": 3.75, "below_conduction_edge_in_hse06_ev": 1.14, "above_valence_edge_in_r2scan_ev": 3.01}, {"charges": "0/−1", "above_valence_edge_in_hse06_ev": 3.58, "below_conduction_edge_in_hse06_ev": 1.3, "above_valence_edge_in_r2scan_ev": 2.62}, {"charges": "+3/+1", "above_valence_edge_in_hse06_ev": 1.92, "below_conduction_edge_in_hse06_ev": 2.97, "above_valence_edge_in_r2scan_ev": 1.19}, {"charges": "+1/−1", "above_valence_edge_in_hse06_ev": 3.67, "below_conduction_edge_in_hse06_ev": 1.22, "above_valence_edge_in_r2scan_ev": 2.81}], "vertical_levels": [{"from_charge": "+3", "to_charge": "+2", "above_valence_edge_in_hse06_ev": 3.46, "below_conduction_edge_in_hse06_ev": 1.43}, {"from_charge": "+2", "to_charge": "+3", "above_valence_edge_in_hse06_ev": 0.43, "below_conduction_edge_in_hse06_ev": 4.46}, {"from_charge": "+2", "to_charge": "+1", "above_valence_edge_in_hse06_ev": 3.33, "below_conduction_edge_in_hse06_ev": 1.56}, {"from_charge": "+1", "to_charge": "+2", "above_valence_edge_in_hse06_ev": 0.54, "below_conduction_edge_in_hse06_ev": 4.35}, {"from_charge": "0", "to_charge": "+1", "above_valence_edge_in_hse06_ev": 1.99, "below_conduction_edge_in_hse06_ev": 2.9}, {"from_charge": "0", "to_charge": "−1", "above_valence_edge_in_hse06_ev": 4.43, "below_conduction_edge_in_hse06_ev": 0.46}, {"from_charge": "−1", "to_charge": "0", "above_valence_edge_in_hse06_ev": 2.64, "below_conduction_edge_in_hse06_ev": 2.24}], "u_by_charge_in_hse06_ev": {"+2": -0.2, "+1": 1.93, "0": -0.17}, "states_in_hse06": [{"charge": "+3", "unpaired_electrons": 0, "carriers": "on or beside the defect", "lowest_of_the_charges_tried_at_fermi_levels": "below 1.92 eV", "formation_energy_in_r2scan_ev": -2.63, "correction_included_in_hse06_ev": 1.53, "bonds_of_the_added_Au": "O at 1.92, O at 1.99, O at 2.00, O at 2.02 Å", "unpaired_electrons_tried_in_either_method": [0, 2], "starts": {"HSE06": 1, "r²SCAN": 13}, "largest_force_ev_per_angstrom": 0.035, "relaxed_positions_of_atoms_that_moved_over_0.15_angstrom": {"O1": [6.02, 0.55, 3.32], "O2": [3.02, 2.28, 7.47], "O3": [4.28, 4.78, 0.2], "O11": [3.03, 2.57, 1.62], "O18": [5.34, 1.64, 1.03], "O19": [4.52, 2.41, 9.95], "O24": [9.98, 3.1, 5.87], "O27": [10.61, 3.44, 3.12], "O29": [2.47, 4.25, 9.41], "O34": [7.39, 2.98, 5.19], "O37": [0.67, 1.57, 3.16], "O41": [6.0, 5.28, 2.45], "O53": [1.55, 4.52, 0.78], "O59": [7.37, 2.73, 2.46], "O61": [8.47, 4.92, 3.64], "O63": [4.97, 3.09, 3.73], "Ta80": [3.0, 3.39, -0.33], "Ta85": [10.22, 5.61, 3.56], "Ta92": [6.41, 5.61, 9.88], "Ta102": [1.43, -0.14, 3.93], "Au106": [12.51, 2.93, 13.47]}}, {"charge": "+2", "unpaired_electrons": 1, "carriers": "on or beside the defect", "formation_energy_in_r2scan_ev": -1.35, "correction_included_in_hse06_ev": 0.89, "bonds_of_the_added_Au": "O at 2.01, O at 2.08, O at 2.24, O at 2.28 Å", "atoms_with_most_spin": [{"atom": "Au106", "spin": 0.55}, {"atom": "O11", "spin": 0.13, "from_the_added_atom_angstrom": 2.2, "bonds": "Ta at 1.97, Ta at 2.06, Au at 2.24 Å"}, {"atom": "O27", "spin": 0.12, "from_the_added_atom_angstrom": 2.3, "bonds": "Ta at 1.94, Ta at 2.04, Au at 2.28 Å"}], "unpaired_electrons_tried_in_either_method": [1], "starts": {"HSE06": 1, "r²SCAN": 15}, "largest_force_ev_per_angstrom": 0.027, "relaxed_positions_of_atoms_that_moved_over_0.15_angstrom": {"O11": [3.26, 2.6, 1.58], "O18": [5.57, 1.59, 1.11], "O19": [4.58, 2.35, 10.03], "O27": [10.39, 3.48, 3.28], "O29": [2.59, 4.17, 9.36], "O61": [8.33, 5.16, 3.62], "Ta80": [3.03, 3.39, -0.3], "Au106": [12.45, 2.92, 13.38]}}, {"charge": "+1", "unpaired_electrons": 0, "carriers": "on or beside the defect", "lowest_of_the_charges_tried_at_fermi_levels": "above 1.92 eV and below 3.67 eV", "formation_energy_in_r2scan_ev": -0.24, "correction_included_in_hse06_ev": 0.38, "bonds_of_the_added_Au": "O at 2.04, O at 2.09 Å", "unpaired_electrons_tried_in_either_method": [0, 2], "starts": {"HSE06": 1, "r²SCAN": 14}, "largest_force_ev_per_angstrom": 0.051, "relaxed_positions_of_atoms_that_moved_over_0.15_angstrom": {"O27": [10.05, 3.54, 3.54], "O44": [1.93, 1.83, 10.74], "Ta97": [10.18, 1.98, 4.6], "Au106": [12.23, 2.89, 13.17]}}, {"charge": "0", "unpaired_electrons": 1, "carriers": "on or beside the defect", "formation_energy_in_r2scan_ev": 2.76, "bonds_of_the_added_Au": "Ta at 2.98 Å", "atoms_with_most_spin": [{"atom": "Au106", "spin": 0.64}], "unpaired_electrons_tried_in_either_method": [1], "starts": {"HSE06": 1, "r²SCAN": 21}, "largest_force_ev_per_angstrom": 0.028, "relaxed_positions_of_atoms_that_moved_over_0.15_angstrom": {"O9": [0.83, 4.11, 7.43], "Au106": [10.1, 3.75, 9.51]}}, {"charge": "−1", "unpaired_electrons": 0, "carriers": "on or beside the defect", "lowest_of_the_charges_tried_at_fermi_levels": "above 3.67 eV", "formation_energy_in_r2scan_ev": 5.38, "correction_included_in_hse06_ev": -0.23, "bonds_of_the_added_Au": "Ta at 2.68 Å", "unpaired_electrons_tried_in_either_method": [0], "starts": {"HSE06": 1, "r²SCAN": 21}, "largest_force_ev_per_angstrom": 0.045, "relaxed_positions_of_atoms_that_moved_over_0.15_angstrom": {"O2": [3.08, 1.99, 7.25], "O9": [0.97, 4.01, 7.31], "O26": [0.43, 5.05, 5.01], "O29": [2.91, 3.86, 9.24], "O36": [0.04, 6.76, 10.44], "O52": [0.45, 8.17, 1.44], "O54": [2.89, 4.29, 5.39], "O70": [5.51, 2.55, 7.29], "O74": [8.55, 4.81, 7.18], "Ta82": [2.74, 3.86, 7.3], "Ta85": [10.24, 5.47, 3.69], "Ta99": [10.43, 4.7, 6.92], "Au106": [10.18, 3.86, 9.45]}}]}